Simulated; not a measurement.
{"series": "Scattering at Al(100), with about 8 annealed adsorbed atoms on each nm²", "what_changes": "the element", "about": "These values are gathered from the members' own records, and the series may have further members that aren't given here. A pair of members is compared in the methods that have both. The methods disagree on it if two put it in opposite orders, each by more than any stated margin, and it's otherwise too close to tell if one is within that margin. Signs are counted likewise. A percentage is null where the mean size is within the margin. Agreement between methods doesn't show that they're right.", "quantities": [{"quantity": "drift_lost", "methods_and_checks": ["Plane-wave PAW DFT in the DFT code gave the probabilities with which the face reflects each Bloch state at the Fermi level of a half-infinite crystal into each other one. Boltzmann's equation then gave what that costs a current along the face, with the crystal's own band velocities and one mean free path for all states. Nothing is fitted. Structures were relaxed in r²SCAN (with rVV10 under a sheet), in cells about 1 nm wide, but for steps and ordered layers. A learned potential first relaxed any defects and roughness, and annealed or melted any cover that was laid at random, which may have ordered. All methods share those structures. Faces and their endings were chosen by their geometry, and not by their energies. drift_lost is 0 for a face that keeps every electron's velocity along it, and 1 for a diffuse one, and it passes 1 where electrons are turned back. One minus it is the specularity that gives a thick film the same resistivity under Fuchs' boundary condition on this crystal's own Fermi surface. That isn't the one that the free-electron formula would fit, nor the share that keeps its wavevector. The added resistivity times the thickness is for one such face on a film that is much thicker than the mean free path, and doesn't depend on that path. Both are means over the current's directions in the face, unless one is named. A point defect's cross-section is the rise in drift_lost over the flat bare face's, times the area for each defect. The atoms are frozen. Left out are roughness on scales beyond the cell, any conduction by surface states or by a covering layer itself, collisions while an electron lingers at the face, and a thin film's own quantised bands. This method missed its lab check. The main method differed from 14 measured rises in resistivity of thin single-crystal films, of 6 elemental metals, by a factor of 1.8 on average (all too low), with a guessed roughness or cover and the other face diffuse. In the one magnet it was over fourfold too low. It differed from 12 measured effects of covering or roughening a face by a factor of 2.0 on average, and on differences between one metal's covers did hardly better than predicting none. Nearly all of those measurements are from one laboratory. No compound has a firm check. Earlier calculations of scattering at faces missed too. For adsorbates in eight small cells, a cutoff of 570 eV, a thicker slab and a denser self-consistent mesh each moved drift_lost by at most 1.5%, four times the summed k-points by at most 3% (but one bare face's by 7%), and a deeper and finer relaxation by at most 6%. Cells 1.5 times as wide moved it by at most 3% for four rough faces and by +13% for an oxidised one, and raised four lone adsorbates' cross-sections by 0 to 23%. A smearing of 0.2 eV can itself change a face's reflections. Quantum wave packets, in tight-binding models fitted to DFT, were run on wide unrelaxed films 4 to 10 nm thick, with a lifetime of 15 fs. Their rise over the bulk's resistivity was the following multiple of this model's for the same finite film: 1.07 to 1.4 for rough Cu(111) and Cu(100), 1.4 to 1.6 for rough Rh(111), 1.6 to 2.4 for rough Mo(100), 0.8 to 0.9 for flat Cu(111), 1.2 to 1.3 for flat Rh(111), and 1.6 to 1.9 for flat Mo(100). On flat Cu(100) they gave a rise of 2 to 4%, where this model gives under 0.5%."], "members": [{"member": "flat and bare", "r²SCAN": 0.075, "PBEsol": 0.071, "LAK": 0.069}, {"member": "about 8 O atoms on each nm², laid at random and annealed", "r²SCAN": 0.731, "PBEsol": 0.726, "LAK": 0.741}], "agreement": {"margin": 0.02, "all methods": {"on_each_member's_sign": {"agree": 2, "disagree": 0}, "on_each_pair's_order": {"agree": 1, "disagree": 0}}, "PBEsol against r²SCAN": {"on_each_member's_sign": {"agree": 2, "disagree": 0}, "on_each_pair's_order": {"agree": 1, "disagree": 0}, "mean_difference": -0.0045, "mean_absolute_difference_as_percent_of_the_mean_size": 1.1, "mean_absolute_difference_in_changes_between_members_as_percent_of_their_mean_size": 0.2}, "LAK against r²SCAN": {"on_each_member's_sign": {"agree": 2, "disagree": 0}, "on_each_pair's_order": {"agree": 1, "disagree": 0}, "mean_difference": 0.002, "mean_absolute_difference_as_percent_of_the_mean_size": 2.0, "mean_absolute_difference_in_changes_between_members_as_percent_of_their_mean_size": 2.4}}}]}